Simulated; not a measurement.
{"step": "SiH2(CH3)2* → SiH2CH3* + CH3*", "face": "Mo(110)", "about": "Part of a network of reactions for the thermal atomic layer deposition of Mo on itself. The slab was cut from the crystal at rev-vdW-DF2's lattice (a = 3.149 Å), and is 6.7 Å thick, with its lowest 50% of atoms held. In rev-vdW-DF2's tests of this slab with Cl, CO and an adatom, a finer k-mesh than the energies' moved an energy of adsorption by up to 0.03 eV (1.5%), a wider cell (where the site was the same) by 0.02 eV (0.8%), and more held layers by 0.02 eV (0.9%), where the percentages are of those energies' mean size. ", "method": "Plane-wave PAW DFT in our DFT code. rev-vdW-DF2 made the structures and vibrations, from starts that learned potentials proposed, and r²SCAN+rVV10, optB88-vdW and RPBE are single points on those structures. optB88-vdW is close kin to rev-vdW-DF2, so their agreement shows little, and RPBE has no dispersion, so it binds large fragments too weakly. A star marks what is adsorbed. Each fragment is alone in its cell on a clean face, where a film that grows is crowded and rough. Energies are electronic, with no zero-point energy unless they say so. The slab is Mo64, with its lowest 32 atoms held, in a cell of 1.12 nm² by 25 Å, with a dipole correction. Its k-mesh is 2×2 shifted for structures and 3×3 for energies, which are extrapolated from a Gaussian smearing of 0.2 eV. Each energy had a search for lower electronic states. rev-vdW-DF2's also tested for a magnet, and the other methods have spin only where it found one. Reactants and products are each at their lowest found, and apart, from runs that aren't among those timed here. For a metal complex that any cycle doses, a whole silane, H2, O2, O3 and N2O, that is only among the forms in which it lands from the gas.", "search": "The learned potential PET-MAD began 36 scans and 80 guesses with the bonds half made, and refined the lowest.", "known_errors": ["Against 9 binding energies of H, O and small molecules on Ru, Rh and Ir, derived from measurements, the mean absolute error was 0.33 eV (29% of the mean size) in rev-vdW-DF2, 0.49 (43%) in r²SCAN+rVV10, 0.33 (29%) in optB88-vdW and 0.29 (25%) in RPBE. In rev-vdW-DF2, all of them were too strong. RPBE's error is mostly that of NH₃ and two alkanes, which it binds too weakly or not at all. In rev-vdW-DF2, 7 differences between them of over 0.2 eV (0.61 on average) were 25% off, and 100% had the right sign. So rev-vdW-DF2 missed our pass mark (0.2 eV and 25%, with differences under 50% off and 85% right in sign). Trends between faces are barely tested. No measured case had a halogen, a precursor or a large ligand, or was on Mo or a compound.", "A random 162 steps were searched again on PET-MAD alone, about three times as hard and from another seed. In rev-vdW-DF2 its top was over 0.1 eV lower (about 14% of a typical barrier) in 24, and that much higher in 11. Only 10 of the lower ones were converged saddles that lead to the products, and those were at most 0.5 eV lower.", "As a test of the program alone, VASP made r²SCAN+rVV10 single points on the same structures for 1099 steps of smaller fragments without spin. Its barriers differed from our DFT code's by a mean 0.004 eV (0.6% of their mean size), and by at most 0.03."], "outcome": "Its barrier is unknown, which doesn't show that the step is slow. The search with the potential found no path from these reactants to these products.", "reaction_energy_eV": {"rev-vdW-DF2": -0.56, "r²SCAN+rVV10": -0.61, "optB88-vdW": -0.48, "RPBE": -0.47, "range": "0.14 eV, 26% of their mean size (0.13 eV without RPBE)", "signs": "agree"}, "run_times": ["a search for a fragment's poses with the learned potential PET-MAD (75 atoms): 622 s on 16 vCPUs (AMD EPYC).", "a search for a step's saddles with the learned potential PET-MAD (75 atoms): 2,054 s on 16 vCPUs (AMD EPYC)."]}